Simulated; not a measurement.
{"material": "amorphous Ge₃₆As₂₇P₇Te₃₀", "family": "infrared chalcogenide glasses", "design": {"base": "Ge", "second": "Te", "second_percent": 30, "third": "As", "third_percent": 27, "fourth": "P", "fourth_percent": 7}, "nominal_atomic_percent": {"As": 27.0, "Ge": 36.0, "P": 7.0, "Te": 30.0}, "method": "One cell of this glass, which learned potentials quenched from the melt and DFT then relaxed. One cell's values scatter about the glass's. The melts were cooled under a load, which was chosen to bring six trial glasses near their measured densities. So fast a quench leaves more disorder than a real glass has, and the composition may really crystallise or unmix. VASP then calculated the cells in r²SCAN+rVV10 at one k-point, without spin. A learned potential proposes how the ions follow a strain or a field, and directions in which it slides are pinned. That can leave one cell's modulus a fifth too high. The moduli are Voigt's averages, an upper bound. Neighbours are counted within 0.4 Å of the sum of their covalent radii but not across four-membered rings, and their means are over the atoms. The mean bond length averages each kind of bond's median. The formation energy is from the elements' crystals and molecules, with no correction. The electrons' responses are plain r²SCAN's. The spectrum is of independent electrons on a finer mesh, with the empty bands raised by HSE06's shift. Tauc's line is fitted where α is 100,000 to 400,000 per cm. The index is at 1550 nm, from that spectrum alone. The index leaves out the defects' absorption, below the Tauc gap or under 0.25 eV in r²SCAN. A nearly gapless cell's index can be a fifth from the others'.", "check_against_measurements": {"summary": "Against measurements on chalcogenide films and glasses, this method's mean error, and its root-mean-square error in a change, were: density 3% low and 4% (32 cases, and 1 with no value); Young's modulus 14% low and 20% (32 cases); index 7% high and 11% (18 cases); dielectric constant κ 4% high and 24% (8 cases, and 2 with no value); Tauc gap 22% low and 29% (27 cases). Over amorphous materials of all sorts, they were 1% high and 2% for 50 bond lengths, and 1% high and 13% for 53 coordination numbers. Between like materials the Tauc gap did no better than predicting no change. There were too few cases to judge dielectric constant κ. No formation energy or thermal conductivity was compared.", "properties": {"density": {"bar": "met", "least_change_taken_as_resolved": "10%"}, "Young's modulus": {"bar": "missed, with an error in a change of 20%, against a bar of 13% and 44% for predicting no change", "least_change_taken_as_resolved": "22%"}, "refractive index": {"bar": "missed, with an error in a change of 11%, against a bar of 3.5% and 22% for predicting no change", "least_change_taken_as_resolved": "13%"}, "mean bond length": {"bar": "missed, with an error in a change of 2.7% among films, against a bar of 2% and 22% for predicting no change", "least_change_taken_as_resolved": "4%"}, "mean coordination number": {"bar": "missed, with an error in a change of 13% (15% among films), against a bar of 10% and 69% for predicting no change", "least_change_taken_as_resolved": "17%"}}, "failed": {"Tauc gap, between like materials": "an error in a change of 29%, against a bar of 9% and 24% for predicting no change"}}, "atoms_in_the_cell": {"As": 27, "Ge": 36, "P": 7, "Te": 30}, "density_g_per_cm3": 5.165, "youngs_modulus_gpa": 36.598, "mean_coordination": 3.08, "mean_bond_length_angstrom": 2.549, "formation_energy_ev_per_atom": 0.075, "static_dielectric_constant": 22.883, "refractive_index": 4.401, "tauc_gap_ev": 0.624, "bulk_modulus_gpa": 22.509, "shear_modulus_gpa": 14.889, "electronic_dielectric_constant": 16.219, "hse06_gap_between_levels_at_gamma_ev": 0.765, "failures": [], "structure_from_the_learned_potential": {"cubic_cell_side_angstrom": 14.055, "positions_angstrom": {"As": [[12.217, 5.971, 8.19], [5.272, 13.792, 12.329], [5.667, 11.511, 9.807], [10.113, 12.302, 9.058], [5.44, 10.152, 3.474], [9.0, 2.024, 10.557], [6.996, 8.289, 2.918], [9.674, 1.953, 2.403], [6.501, 1.218, 4.053], [12.268, 9.555, 7.882], [4.581, 9.917, 5.821], [6.569, 9.418, 7.227], [13.842, 7.09, 9.647], [2.535, 10.967, 11.978], [12.65, 12.824, 5.947], [0.365, 1.808, 0.857], [0.289, 9.143, 6.583], [5.466, 12.173, 0.161], [7.083, 0.202, 7.196], [6.413, 2.814, 14.05], [12.976, 2.637, 6.73], [13.098, 9.35, 10.216], [10.798, 0.648, 9.469], [5.392, 12.509, 7.546], [10.499, 1.614, 0.1], [8.567, 11.831, 2.584], [10.774, 7.379, 5.349]], "Ge": [[5.451, 4.639, 1.426], [10.388, 5.863, 9.787], [13.998, 0.496, 7.329], [11.539, 5.342, 11.845], [8.132, 10.646, 5.73], [12.313, 3.994, 3.491], [3.102, 8.026, 12.902], [7.502, 13.26, 0.916], [8.889, 7.745, 12.804], [7.344, 1.457, 1.824], [13.872, 13.24, 9.521], [1.096, 6.573, 1.69], [3.547, 12.878, 10.787], [13.93, 6.063, 11.927], [4.2, 0.807, 3.425], [9.984, 13.753, 3.36], [1.367, 4.003, 12.112], [5.568, 7.22, 1.189], [7.14, 0.815, 9.555], [8.9, 12.634, 6.985], [12.476, 0.267, 0.559], [13.179, 7.797, 4.907], [5.902, 6.689, 4.408], [5.051, 5.786, 8.128], [1.442, 10.054, 9.996], [11.762, 7.303, 1.089], [4.062, 13.964, 1.138], [2.723, 2.757, 3.758], [10.768, 1.695, 7.203], [2.771, 9.556, 2.897], [13.242, 3.813, 8.867], [2.485, 3.276, 6.214], [1.037, 12.685, 12.822], [1.429, 7.041, 7.69], [8.764, 4.075, 9.194], [3.608, 13.944, 8.493]], "P": [[10.529, 13.861, 5.746], [2.25, 0.842, 6.646], [12.211, 11.898, 8.079], [6.851, 11.907, 4.173], [3.28, 7.88, 1.296], [7.063, 12.958, 10.908], [4.36, 1.686, 13.565]], "Te": [[12.949, 4.056, 0.823], [5.16, 3.341, 6.779], [10.275, 6.122, 3.106], [4.8, 2.06, 9.662], [0.346, 1.672, 3.498], [1.648, 0.779, 11.53], [7.199, 6.877, 6.701], [10.337, 9.84, 4.547], [3.665, 5.381, 12.451], [6.244, 4.048, 3.971], [10.232, 9.35, 0.248], [12.233, 12.744, 2.617], [1.736, 12.774, 1.285], [3.209, 8.293, 9.263], [0.369, 8.257, 13.185], [9.358, 8.192, 10.217], [1.726, 3.996, 9.409], [0.361, 5.544, 4.413], [9.034, 3.541, 6.633], [2.886, 4.07, 1.47], [12.283, 2.928, 11.196], [1.602, 11.777, 8.037], [9.27, 13.555, 13.115], [3.459, 7.656, 5.057], [6.31, 8.242, 12.941], [12.535, 12.459, 12.77], [6.588, 5.056, 10.204], [2.986, 13.134, 4.93], [13.499, 8.952, 2.581], [9.516, 5.266, 13.487]]}}, "structure_relaxed_by_dft": {"cubic_cell_side_angstrom": 14.08, "positions_angstrom": {"As": [[12.268, 5.97, 8.254], [5.506, 14.019, 12.424], [5.95, 11.423, 9.597], [9.591, 12.389, 9.405], [5.505, 10.129, 3.599], [8.941, 2.075, 10.545], [7.032, 8.262, 2.943], [9.633, 2.017, 2.379], [6.449, 1.256, 3.99], [12.421, 9.584, 7.824], [4.665, 9.981, 5.979], [6.663, 9.314, 7.324], [13.927, 7.084, 9.693], [2.633, 11.066, 11.977], [12.738, 12.745, 5.944], [0.282, 1.814, 0.895], [0.421, 9.114, 6.523], [5.474, 12.256, 0.151], [7.057, 0.211, 7.034], [6.208, 2.816, 14.023], [13.006, 2.552, 6.845], [13.208, 9.387, 10.154], [10.668, 0.624, 9.533], [5.321, 12.588, 7.469], [10.45, 1.656, 0.091], [8.6, 11.909, 2.703], [10.786, 7.356, 5.404]], "Ge": [[5.306, 4.616, 1.448], [10.433, 5.896, 9.842], [14.029, 0.386, 7.366], [11.542, 5.36, 11.948], [8.161, 10.654, 5.811], [12.332, 3.979, 3.585], [3.112, 8.156, 12.932], [7.53, 13.273, 0.97], [8.9, 7.779, 12.821], [7.296, 1.48, 1.75], [13.918, 12.953, 9.408], [1.112, 6.649, 1.724], [4.149, 12.61, 10.845], [13.946, 6.139, 12.043], [4.127, 0.806, 3.435], [10.004, 13.842, 3.415], [1.342, 4.021, 12.267], [5.576, 7.221, 1.202], [7.183, 0.793, 9.415], [8.892, 12.653, 7.077], [12.444, 0.272, 0.501], [13.207, 7.751, 4.945], [5.786, 6.655, 4.355], [5.067, 5.81, 8.136], [1.595, 10.034, 9.994], [11.834, 7.442, 1.081], [4.01, 13.98, 1.168], [2.626, 2.738, 3.82], [10.745, 1.635, 7.233], [2.914, 9.657, 2.93], [13.254, 3.794, 8.977], [2.367, 3.206, 6.325], [1.211, 12.988, 12.532], [1.507, 7.037, 7.703], [8.807, 4.134, 9.18], [3.443, 13.914, 8.804]], "P": [[10.599, 13.789, 5.793], [2.249, 0.776, 6.762], [12.181, 11.874, 8.012], [6.856, 11.91, 4.262], [3.319, 7.953, 1.328], [7.523, 12.84, 10.523], [4.195, 1.571, 13.598]], "Te": [[12.845, 4.034, 0.913], [5.086, 3.255, 6.9], [10.34, 6.121, 3.118], [4.854, 2.057, 9.684], [0.24, 1.569, 3.493], [1.564, 0.984, 10.932], [7.191, 6.801, 6.589], [10.304, 9.794, 4.537], [3.619, 5.484, 12.588], [6.182, 3.976, 3.949], [10.261, 9.441, 0.174], [12.052, 12.641, 2.4], [1.676, 12.894, 1.076], [3.349, 8.216, 9.291], [0.384, 8.423, 13.221], [9.359, 8.233, 10.218], [1.711, 4.113, 9.517], [0.406, 5.521, 4.424], [9.05, 3.513, 6.627], [2.723, 4.17, 1.564], [12.307, 2.924, 11.306], [1.797, 11.662, 7.987], [9.203, 13.626, 13.115], [3.403, 7.785, 5.07], [6.3, 8.238, 12.941], [12.721, 12.578, 12.624], [6.602, 5.105, 10.198], [2.91, 13.174, 4.996], [13.454, 9.029, 2.664], [9.382, 5.255, 13.424]]}}, "run_times": ["melt and quench on a learned NEP in LAMMPS, and an anneal on PET-MAD-S 1.6, 6 runs (100 atoms): 795 to 1,470 s each on 4 vCPUs (AMD EPYC, Intel Xeon).", "r²SCAN+rVV10 relaxation in VASP, 6 runs (100 atoms): 308 to 1,675 s each on 16 vCPUs (AMD EPYC, Intel Xeon).", "r²SCAN response to a field in VASP, 3 runs (100 atoms): 1,184 to 3,039 s each on 16 vCPUs (AMD EPYC, Intel Xeon).", "r²SCAN+rVV10 force constants in VASP, 3 runs (100 atoms): 352 to 582 s each on 16 vCPUs (AMD EPYC, Intel Xeon).", "r²SCAN+rVV10 elastic constants in VASP, 6 runs (100 atoms): 618 to 1,393 s each on 16 vCPUs (AMD EPYC).", "HSE06 levels in VASP, 4 runs (100 atoms): 132 to 223 s each on 16 vCPUs (AMD EPYC).", "r²SCAN optical spectrum in VASP, 4 runs (100 atoms): 368 to 599 s each on 16 vCPUs (AMD EPYC).", "r²SCAN response to a field in VASP, with no result: 127 s on 16 vCPUs (AMD EPYC)."]}